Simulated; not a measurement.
{"formula": "MgFeTi(PO4)3", "space_group": "R3c", "property": "orbital make-up of the electronic states", "method": {"name": "r²SCAN+U (U = 2.5 eV on Fe and 1.4 eV on Ti), with Löwdin's projections of the states", "program": "our DFT code", "known_error": "In our tests on eleven compounds of Cr to Ni, VASP's U, which acts on other orbitals than our DFT code's, gave the d states 1 to 9 points more of the valence edge, in one made the lowest empty state another band's, and moved the d states' centre up by up to 0.4 eV and the anion's p down by up to 0.6 in the five where those were compared, while another choice of orbitals often changes a share by 10 to 60% of itself."}, "notes": ["Our DFT code projects the states on free atoms' orbitals, made orthogonal by Löwdin's method, and our own script averages over energy, so counts and shares are approximate.", "A shell's centre is the mean energy of the middle 80% of its filled states, over all its element's atoms, and its marks are the means around their 10% and 90% points. Its count includes its share of the bonds, so a formally empty shell has one too.", "What a shell has below the lowest energy that is counted, as in the 2s bands of N, O and F, is left out, so its count can be short.", "Energies are from the valence-band top, and states are counted down to −12 eV. A shell may have gaps between its marks, so its centre is a mean and needn't be a level. Weight in a distant band can pull a mark far out, and the centre too.", "The U lowers the filled states of the shell that it acts on and raises the empty ones, so these figures depend on its size.", "The shares of the highest filled and the lowest empty state are means over any states that are degenerate with them. Those within 0.3 eV can differ, since a flatter band nearby can outweigh that state.", "The rest of the states lies in shells that aren't named, such as most elements' outer s, or in no orbital, as between the atoms. Most metals' empty p shells aren't projected on, so their neighbours' counts and shares take in part of that weight.", "The remaining notes are on the crystal's structure and ground state.", "In our tests on oxides, the gap in r²SCAN with a U missed measured ones by 0.5 eV on average, and was about as often too wide as too narrow.", "r²SCAN+U can choose the wrong magnetic order, or give one to a crystal that really has none."], "structure": {"cell": {"a": 8.553, "c": 20.486}, "sites": [["Mg", "6a", 0, 0, 0.0004], ["Fe", "6a", 0, 0, 0.1425], ["Ti", "6a", 0, 0, 0.3541], ["P", "18b", 0.0383, 0.3702, 0.4139], ["O", "18b", 0.0032, 0.1913, 0.8085], ["O", "18b", 0.0175, 0.1809, 0.4237], ["O", "18b", 0.1447, 0.463, 0.3535], ["O", "18b", 0.166, 0.4824, 0.7397]], "relaxed_in": "r²SCAN+U (U = 2.5 eV on Fe and 1.4 eV on Ti)", "starting_structure": "a calculated one from the Materials Project"}, "values": {"filled_shells": {"Fe 3d": {"electrons_per_atom": 5.6, "centre_eV": -5.51, "lower_mark_eV": -7.6, "upper_mark_eV": -1.6}, "Ti 3d": {"electrons_per_atom": 1.9, "centre_eV": -4.08, "lower_mark_eV": -7.4, "upper_mark_eV": -1.3}, "P 3p": {"electrons_per_atom": 1.0, "centre_eV": -5.28, "lower_mark_eV": -6.9, "upper_mark_eV": -2.5}, "O 2p": {"electrons_per_atom": 5.1, "centre_eV": -3.03, "lower_mark_eV": -6.8, "upper_mark_eV": -0.6}}, "shares_within_0.3_eV_of_the_valence_band_top_percent": {"O 2p": 93, "Fe 3d": 5, "the rest": 2}, "shares_within_0.3_eV_of_the_conduction_band_bottom_percent": {"Fe 3d": 58, "Ti 3d": 30, "O 2p": 8, "P 3p": 1, "the rest": 3}, "shares_of_the_highest_filled_state_percent": {"O 2p": 99, "the rest": 1}, "shares_of_the_lowest_empty_state_percent": {"Fe 3d": 60, "Ti 3d": 31, "O 2p": 4, "P 3p": 1, "the rest": 4}}, "ground_state": {"method": "r²SCAN+U", "program": "our DFT code", "energy_above_hull_meV_per_atom": 3, "magnetic_order": "antiferromagnetic"}, "run_times": {"this_property": ["Our DFT code, r²SCAN+U single point with density of states (36 atoms, 4×4×4 k-mesh, 8×8×8 k-mesh for the density of states, spin-polarised): 4.0 min on 16 vCPUs (AMD EPYC)."]}}